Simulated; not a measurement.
{"formula": "Mn3B4", "space_group": "Immm", "property": "plasma frequency and Fermi velocity", "method": {"name": "r²SCAN", "program": "The DFT code and BoltzTraP2 26.3.1", "known_error": "In our tests on 28 metals, its plasma frequencies missed the measured ones by 13% in the median and were mostly too high, most of all in the magnets Fe and FeSn, at 1.7 and 2.6 times the measured."}, "notes": ["BoltzTraP2 interpolated the bands from 1533 irreducible k-points. The sums over the Fermi surface are at 300 K, without spin–orbit coupling. The plasma frequency is Drude's, unscreened. All electrons are taken to have one mean free path λ, which isn't calculated. Correlations that make electrons heavier are left out.", "These are the figures of the magnetic order that is given, and can change much with that order.", "The remaining notes are on the crystal's structure and ground state.", "r²SCAN can give a metal moments that are too large, or that the real one lacks, and can choose the wrong order."], "values": {"plasma_frequency_eV": 3.88, "rms_fermi_velocity_1e5_m_per_s": 4.29, "resistivity_times_mean_free_path_1e-16_ohm_m2": 14.7, "lowest_plasma_frequency_eV": 3.07, "highest_plasma_frequency_eV": 4.33, "resistivity_times_mean_free_path_along_best_axis_1e-16_ohm_m2": 12.0, "resistivity_times_mean_free_path_along_worst_axis_1e-16_ohm_m2": 23.0, "spin_polarisation_of_current_percent": 38}, "structure": {"cell": {"a": 2.943, "b": 3.004, "c": 12.876}, "sites": [["Mn", "2a", 0, 0, 0], ["Mn", "4j", 0.5, 0, 0.1874], ["B", "4i", 0, 0, 0.4334], ["B", "4j", 0.5, 0, 0.3585]], "relaxed_in": "r²SCAN", "starting_structure": "a calculated one from the Materials Project"}, "ground_state": {"method": "r²SCAN", "program": "dft", "energy_above_hull_meV_per_atom": 20, "magnetic_order": "ferromagnetic"}, "notes_on_the_results": {"notes": ["The plasma frequency is 4.33 eV along b, 4.11 along a and 3.07 along c, with a root mean square of 3.88.", "The resistivity times λ is 12.0 × 10⁻¹⁶ Ω m² along b, 13.0 along a and 23.0 along c, with a harmonic mean of 14.7.", "The mean plasma frequency is 3.22 eV for the majority spin and 2.17 eV for the minority spin, which add in squares. In these sums the two spins have 0.15 and 0.10 states per eV and atom, with root-mean-square velocities of 4.64 and 3.73 × 10⁵ m/s. With one relaxation time, the current's spin polarisation is 38%, in favour of the majority spin."]}, "run_times": {"this_property": ["r²SCAN single point with band energies, 6 runs (7 atoms, 1,600 k-points, spin-polarised): from 8 s (bands at 229 k-points) to 15 s (bands at 767 k-points) on 16 vCPUs (AMD EPYC), summing to 63 s.", "BoltzTraP2, band interpolation and Boltzmann transport, 3 runs (7 atoms, 8 bands): from 8 s (605 irreducible k-points) to 14 s (1,533 irreducible k-points) on 4 vCPUs (Intel Xeon), summing to 31 s.", "Together these used 19 vCPU-minutes."]}}